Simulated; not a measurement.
{"formula": "AuSc2NpO8", "space_group": "C2/m", "property": "Bader charges", "method": {"name": "r²SCAN, with Bader's analysis of the density", "program": "our DFT code", "known_error": "In our tests on over 100 crystals, our DFT code's and VASP's mean charges of an element differed by 0.01 e in the median, and by about 0.3 e at most, in perchlorates, where our DFT code's match a calculation with all the electrons."}, "notes": ["Sites are numbered by element in the order of the structure's list, and are given only where an element's atoms differ by 0.05 e or more.", "A Bader charge is not an oxidation state: in a salt it's usually smaller, and in an alloy it also counts how the atoms share the space.", "Our own script averages the atoms' charges, and gives any maximum of the density on a bond between two like atoms of a non-metal or metalloid to those atoms.", "The values leave out spin–orbit coupling.", "The remaining notes are on the crystal's structure and ground state.", "Where empty 5f levels set the gap, that in r²SCAN can be far narrower than a hybrid functional's, and we haven't tested it against measurement."], "structure": {"cell": {"a": 7.111, "b": 6.607, "c": 6.665, "beta": 97.06}, "sites": [["Au", "2a", 0, 0, 0], ["Sc", "4i", 0.4718, 0, 0.2336], ["Np", "2c", 0, 0, 0.5], ["O", "4g", 0, 0.3035, 0], ["O", "4h", 0, 0.3005, 0.5], ["O", "4i", 0.1833, 0, 0.2499], ["O", "4i", 0.2203, 0, 0.6802]], "relaxed_in": "r²SCAN", "starting_structure": "a calculated one from the Alexandria database"}, "values": {"mean_charges_e": {"Au": 1.26, "Sc": 2.14, "Np": 2.97, "O": -1.06}, "charges_of_unlike_sites_e": {"O1": -1.15, "O2": -1.09, "O3": -1.07, "O4": -0.95}, "mean_basin_volumes_Å3": {"Au": 16.6, "Sc": 8.8, "Np": 13.1, "O": 13.5}}, "ground_state": {"method": "r²SCAN", "program": "our DFT code", "energy_above_hull_meV_per_atom": 71, "magnetic_order": "none"}, "run_times": {"this_property": ["Our DFT code, r²SCAN single point with Bader charges (12 atoms, 256 k-points): 60 s on 4 vCPUs (Intel Xeon)."]}}